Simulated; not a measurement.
{"subject": "a clean grain boundary", "material": "Mo (bcc)", "boundary": "Σ43 (761)[-111] symmetric tilt boundary", "method": "Plane-wave PAW DFT in our DFT code, at 0 K, without vibrations or spin–orbit coupling. The cell is a periodic bicrystal of 86 atoms, with two equivalent boundaries about 15 Å apart. r²SCAN relaxed its atoms (to 0.01 eV/Å, from a shaken start in place of the program's test for saddles) and its third vector, with the other two held at r²SCAN's bulk lattice. The boundary's energy is the bicrystal's excess over the perfect crystal, on the same k-points in the plane. The work of separation is the energy to part one boundary into two faces in the same repeat, so it has no plastic work and no larger reconstruction. The faces are as the cut leaves them, and may keep part of the boundary. r²SCAN relaxed the faces on a coarser mesh, and their energy is on the bicrystal's. The values in PBEsol and RPBE are single points on r²SCAN's structures, scaled evenly to each method's own bulk volume. The bicrystal's mesh has 76 k-points, a Gaussian smearing of 0.15 eV is extrapolated to none, and the smooth cutoff's middle is 450 eV in r²SCAN, 450 eV in PBEsol and 450 eV in RPBE. The search for lower electronic states was on for these energies.", "search": "Potentials only proposed the structures. 5,407 trials, many with annealing, varied the grains' slide and the boundary's number of atoms, in repeats of up to 2 coincidence cells. Most ran on the learned potential NEP89, and the learned potential PET-MAD ranked the best. The first two searches, which were independent, did not end on the same energy. r²SCAN relaxed 4 candidates, and this is the lowest that ended soundly, or the simplest within 0.003 J/m² plus 0.7% of it. The cut is the weakest that the potential found among 70 flat and wavy ones, with the two weakest compared in r²SCAN.", "lab_check": "This sort missed its lab check, of clean boundaries in metals. The median of three of our higher-energy boundaries stood for a polycrystal. The energies were measured hot, and ours are at 0 K. Works of separation are unchecked.", "our_tests": "These are of samples from all our crystals. Of 62 boundaries searched again, about three times as long and from other seeds, 4 fell by 3 to 5% in energy and no other by over 1%. In 30, grains 1.7 times as thick changed the energy by 1.3% on average (at most 6.5%), and the excess volume by 0.03 Å (10% of its mean). Relaxing 13 again, with no symmetry and the program's own tolerances and test for saddles, left 12 within 0.5%, while one grain of the other transformed. On six, VASP's r²SCAN was within 3% of our DFT code's in the work of separation, and in the energy within 4%, or 0.003 J/m² for a twin of 0.02.", "geometry": {"relation": "The upper grain is the lower one turned by 180° about the boundary's normal.", "disorientation_deg": 15.2, "lower_grain's_directions": {"x": "[-111]", "y": "[5 -8 13]"}, "r²SCAN_lattice_constants_A": [3.151, 3.151, 3.151], "in_series": ["symmetric tilt about [-111], at 15.2° (the tilt angle, which is 0° on (110))"]}, "boundary_energy_J_m2": {"r²SCAN": 1.662, "PBEsol": 1.636, "RPBE": 1.5}, "work_of_separation_J_m2": {"r²SCAN": 4.66, "PBEsol": 4.9, "RPBE": 4.01}, "agreement": "The methods agree on the sign of the boundary's energy, and span 10% of r²SCAN's value. The methods agree on the sign of the work of separation, and span 19% of r²SCAN's value.", "r²SCAN_form": {"about": "A bond joins atoms within 3.8 Å. An atom is disturbed if its nearest shells, of twelve or more atoms, lie, as a root mean square, over a tenth of the shortest bond from their places in either grain. A hole's radius is the distance from its middle to the nearest nucleus. Counts are for one boundary.", "excess_volume_A3_per_A2": 0.15, "repeat_in_coincidence_cells": 1, "repeat's_area_A2": 46.0, "the_boundary's_plane_is": "a glide plane", "disturbed_atoms_per_nm2": 26.1, "net_bonds_missing_per_nm2": 0.0, "bonds_cut_in_separation_per_nm2": 60.8, "shortest_distances_A": {"bicrystal": {"Mo–Mo": 2.44}, "bulk": {"Mo–Mo": 2.73}}, "roomiest_hole's_radius_A": {"bicrystal": 2.02, "bulk": 1.76}}, "r²SCAN_sites": {"about": "The 12 most disturbed of the boundary's unlike sites, and then the bulk's.", "columns": ["element", "height_over_the_boundary_A", "in_each_repeat", "bonds", "shortest_bond_A", "mean_bond_A", "voronoi_volume_A3", "bader_charge_e"], "rows": [["Mo", 1.56, 2, 13, 2.44, 2.88, 15.1, -0.09], ["Mo", 0.45, 2, 13, 2.44, 2.88, 15.3, -0.08], ["Mo", 0.69, 2, 15, 2.67, 3.07, 17.5, 0.05], ["Mo", 2.08, 2, 15, 2.7, 3.06, 17.4, 0.05], ["Mo", 1.73, 2, 14, 2.7, 2.96, 16.5, -0.04], ["Mo", 1.7, 2, 14, 2.63, 2.89, 15.3, 0.02], ["Mo", 0.56, 2, 14, 2.63, 2.92, 15.7, 0.01], ["Mo", 3.43, 2, 14, 2.53, 2.91, 15.4, 0.01], ["Mo", 2.67, 2, 14, 2.5, 2.91, 15.5, 0.02], ["Mo", 2.93, 2, 14, 2.64, 2.93, 15.9, 0.0], ["Mo", 3.97, 2, 14, 2.68, 2.92, 15.7, -0.01], ["Mo", 3.8, 2, 14, 2.67, 2.89, 15.3, 0.02], ["Mo", "bulk", null, 14, 2.73, 2.91, 15.6, 0.0]]}, "r²SCAN_other_forms": [{"repeat_in_coincidence_cells": 1, "boundary_energy_J_m2": 1.693, "excess_volume_A3_per_A2": 0.19}, {"repeat_in_coincidence_cells": 1, "boundary_energy_J_m2": 1.79, "excess_volume_A3_per_A2": 0.2}], "r²SCAN_structure": {"about": "The relaxed bicrystal, in Cartesian Å. One boundary lies at z = 14.76, and the other at about 0.", "cell": [[2.729, 0.0, 0.0], [0.91, 16.87, 0.0], [0.0, 0.0, 29.514]], "atoms": ["Mo 0.93 9.94 0.45", "Mo 2.69 12.48 0.56", "Mo 1.72 14.96 0.69", "Mo 2.39 0.38 1.56", "Mo 1.47 2.93 1.70", "Mo 0.57 5.49 1.73", "Mo 2.54 8.06 2.08", "Mo 1.69 10.79 2.67", "Mo 0.74 13.33 2.93", "Mo 2.49 15.76 3.43", "Mo 0.62 1.47 3.80", "Mo 2.45 4.03 3.97", "Mo 1.60 6.56 4.17", "Mo 0.72 9.09 4.55", "Mo 2.53 11.70 4.99", "Mo 1.60 14.23 5.40", "Mo 3.39 16.78 5.80", "Mo 1.57 2.47 6.10", "Mo 0.68 5.01 6.31", "Mo 2.52 7.54 6.58", "Mo 1.61 10.09 6.96", "Mo 0.68 12.65 7.38", "Mo 2.48 15.21 7.80", "Mo 0.66 0.89 8.17", "Mo 2.50 3.42 8.45", "Mo 1.62 5.96 8.66", "Mo 0.70 8.52 8.96", "Mo 2.49 11.08 9.36", "Mo 1.57 13.61 9.77", "Mo 3.37 16.21 10.21", "Mo 1.59 1.87 10.59", "Mo 0.73 4.41 10.79", "Mo 2.56 6.96 10.96", "Mo 1.61 9.54 11.33", "Mo 3.35 11.97 11.82", "Mo 2.40 14.51 12.08", "Mo 0.65 0.38 12.67", "Mo 2.61 2.94 13.02", "Mo 1.72 5.51 13.06", "Mo 0.79 8.06 13.20", "Mo 2.37 10.34 14.06", "Mo 1.40 12.82 14.20", "Mo 3.16 15.36 14.31", "Mo 2.70 6.93 15.21", "Mo 0.95 4.39 15.31", "Mo 1.91 1.91 15.45", "Mo 1.25 16.49 16.31", "Mo 2.17 13.94 16.46", "Mo 3.06 11.38 16.49", "Mo 1.10 8.81 16.84", "Mo 1.94 6.08 17.43", "Mo 2.90 3.54 17.69", "Mo 1.15 1.10 18.19", "Mo 3.01 15.40 18.56", "Mo 1.19 12.84 18.72", "Mo 2.04 10.31 18.93", "Mo 2.92 7.78 19.30", "Mo 1.11 5.17 19.75", "Mo 2.04 2.64 20.16", "Mo 0.25 0.09 20.56", "Mo 2.07 14.40 20.86", "Mo 2.96 11.86 21.07", "Mo 1.11 9.33 21.34", "Mo 2.02 6.78 21.71", "Mo 0.23 4.22 22.14", "Mo 1.16 1.66 22.56", "Mo 2.98 15.98 22.93", "Mo 1.14 13.45 23.20", "Mo 2.02 10.91 23.41", "Mo 2.93 8.35 23.72", "Mo 1.14 5.79 24.12", "Mo 2.07 3.26 24.52", "Mo 0.27 0.66 24.97", "Mo 2.05 15.00 25.34", "Mo 2.90 12.46 25.55", "Mo 1.08 9.91 25.71", "Mo 2.03 7.33 26.08", "Mo 0.29 4.90 26.58", "Mo 1.24 2.36 26.84", "Mo 2.99 16.49 27.43", "Mo 1.03 13.93 27.78", "Mo 1.92 11.36 27.81", "Mo 2.85 8.81 27.96", "Mo 1.27 6.53 28.82", "Mo 2.24 4.05 28.96", "Mo 0.48 1.51 29.06"]}, "run_times": ["search for the boundary's low forms, on the learned potential NEP89 (in LAMMPS) and the learned potential PET-MAD, 4 runs: 441 to 1,182 s each on 16 vCPUs (AMD EPYC).", "r²SCAN relaxation of the bulk, in our DFT code (1 atoms): 12 s on 16 vCPUs (AMD EPYC).", "r²SCAN relaxation of one form of the boundary, with single points of it and of the perfect crystal, in our DFT code, 4 runs (78 to 86 atoms): 575 to 709 s each on 16 vCPUs (AMD EPYC).", "r²SCAN single points of the bicrystal and the perfect crystal, in our DFT code, 3 runs (78 to 86 atoms): 820 to 2,469 s each on 16 vCPUs (AMD EPYC).", "search for the weakest cut, on the learned potential PET-MAD (86 atoms): 66 s on 16 vCPUs (AMD EPYC).", "r²SCAN relaxation and single point of the cleaved cell, in our DFT code, 2 runs (86 atoms): 3,071 to 3,408 s each on 16 vCPUs (AMD EPYC).", "PBEsol relaxation of the bulk, in our DFT code (1 atoms): 13 s on 16 vCPUs (AMD EPYC).", "PBEsol single points of the bicrystal and the perfect crystal, in our DFT code (43 atoms): 1,038 s on 16 vCPUs (AMD EPYC).", "PBEsol single point of the cleaved cell, in our DFT code (86 atoms): 1,492 s on 16 vCPUs (AMD EPYC).", "RPBE relaxation of the bulk, in our DFT code (1 atoms): 13 s on 16 vCPUs (AMD EPYC).", "RPBE single points of the bicrystal and the perfect crystal, in our DFT code (43 atoms): 993 s on 16 vCPUs (AMD EPYC).", "RPBE single point of the cleaved cell, in our DFT code (86 atoms): 1,635 s on 16 vCPUs (AMD EPYC)."]}